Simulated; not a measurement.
{"formula": "Cu2HgSiTe4", "space_group": "I-42m", "property": "infrared spectrum", "method": {"name": "r²SCAN+rVV10, from the harmonic vibrations at Γ and the Born charges, with the response to a field in r²SCAN", "program": "dft", "known_error": "In our tests of r²SCAN on 200 measured infrared and Raman lines of 41 crystals, half of the frequencies were within 1.6% and nine in ten within 7%, soft ones worst, but no intensity was compared with a measurement."}, "notes": ["By symmetry, the optical modes are 2A1 + 2B1, seen in Raman spectra alone; 4B2 + 6E, seen in both Raman and infrared spectra; and A2, seen in neither.", "The lines are at their harmonic, transverse frequencies. Stability away from Γ wasn't calculated. Only some are described one by one, mostly the strongest. Intensities are areas, averaged over directions and for a mole of the formula as it's written. A relative one has the largest as 100. Brackets give the direction of the field that is absorbed. Only the main shares of the kinetic energy are given. A line with no motion named may still stretch bonds.", "The remaining notes are on the crystal's structure and ground state.", "The ground state's two gaps alone don't show whether spin–orbit coupling has inverted the bands.", "r²SCAN+rVV10 puts Cu's and Ag's filled d levels too high, so such a compound's gap is typically 0.6 to 1.1 eV too narrow, and can close.", "With spin–orbit coupling a gap in r²SCAN+rVV10 is usually too narrow, unless the bands are inverted, so it needn't be nearer the real one than the gap without."], "caution": "Some of these results are doubtful; see the notes after them.", "structure": {"cell": {"a": 6.117, "c": 11.78}, "sites": [["Cu", "4d", 0, 0.5, 0.25], ["Hg", "2a", 0, 0, 0], ["Si", "2b", 0, 0, 0.5], ["Te", "8i", 0.2295, 0.2295, 0.3646]], "relaxed_in": "r²SCAN+rVV10", "starting_structure": "a calculated one from the Materials Project"}, "values": {"infrared_active_lines": 10, "strongest_line_cm-1": null}, "ground_state": {"method": "r²SCAN+rVV10", "program": "dft", "energy_above_hull_meV_per_atom": 0, "magnetic_order": "none"}, "notes_on_the_results": {"notes": ["The response to a field didn't converge with the k-points. The DFT code puts the error of ε∞ at 4.4. So the spectrum's numbers are only as calculated, and none but the number of lines counts as a value.", "Of the other modes, the infrared spectrum allows those at 52 and 141 cm⁻¹, and forbids those at 65, 132, 137, 151 and 173 cm⁻¹.", "The Born charges, as means over directions and each element's atoms, are 0.83 for Cu, 2.95 for Hg, 2.13 for Si and −1.68 for Te.", "Spin–orbit coupling more than halves the gap in r²SCAN+rVV10, so these values, which leave it out, may be far off."]}, "run_times": {"this_property": ["r²SCAN+rVV10 finite-difference Γ-point phonons with their ground state (8 atoms, 200 k-points): 2.8 min on 16 vCPUs (AMD EPYC).", "r²SCAN DFPT permittivity and Born charges with their ground state (8 atoms, 200 k-points, 800-point k-mesh for the field's response in a reduced basis): 5.8 min on 16 vCPUs (Intel Xeon).", "r²SCAN DFPT permittivity and Born charges with their ground state (8 atoms, 800 k-points, 1,920-point k-mesh for the field's response in a reduced basis): 26 min on 32 vCPUs (AMD EPYC).", "Together these used 16 vCPU-hours."]}}